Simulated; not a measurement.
{"formula": "CdS", "space_group": "P6_3mc", "property": "second-order optical susceptibility", "method": {"name": "r²SCAN perturbation theory to third order, for the electrons at low frequency with the ions held, on the structure from r²SCAN+rVV10", "program": "The DFT code, with our own scripts for the figures over directions", "known_error": "In our tests on 17 crystals with gaps over 1.5 eV in r²SCAN, a main entry was typically 15% from the one measured with infrared light and at worst 3 times it, in NaNO₂, and small entries were far rougher."}, "notes": ["The response has local fields but no excitons, and keeps r²SCAN's own gap, which is about 1.7 eV on its k-mesh, though a mesh can miss the band edges.", "d is half of χ⁽²⁾, in Voigt's notation with x along a and z along c. Symmetry, and Kleinman's at low frequency, gives the entries that aren't listed, and all change sign in the inverted crystal.", "A powder's d is Kurtz and Perry's root mean square over orientations, which ignores phase matching. The largest d is a size, without its sign.", "Miller's ratio is the powder's d over the cube of the mean linear susceptibility.", "The remaining notes are on the crystal's structure and ground state.", "The gap in r²SCAN+rVV10 is typically 20 to 30% too narrow, by our tests."], "caution": "Some of these results are doubtful; see the notes after them.", "structure": {"cell": {"a": 4.146, "c": 6.731}, "sites": [["Cd", "2b", "1/3", "2/3", 0], ["S", "2b", "1/3", "2/3", 0.3773]], "relaxed_in": "r²SCAN+rVV10", "starting_structure": "a measured one from the Crystallography Open Database"}, "values": {"powder_d_pm_per_V": 7.19, "largest_d_with_pump_and_harmonic_polarised_alike_pm_per_V": 12.9, "light_polarised_for_that_d": "along c", "d_pm_per_V": {"d33": 12.9, "d31": -6.69}, "refractive_indices_for_light_polarised": {"across c": 2.317, "along c": 2.333}, "miller_ratio_pm_per_V": 0.085}, "measured": ["Measured: refractive index 2.507 (hexagonal, single crystal, at 589 nm, in the basal plane, 298 K).", "Measured: refractive index 2.336 (hexagonal, single crystal, at 1150 nm, along c).", "Measured: refractive index 2.5 (at 589.3 nm, in the basal plane).", "Measured: refractive index 2.321 (at 1400 nm, along c, 295 K).", "Measured: refractive index 2.48 (single crystal, along c)."], "ground_state": {"method": "r²SCAN+rVV10", "program": "dft", "energy_above_hull_meV_per_atom": 0, "magnetic_order": "none"}, "notes_on_the_results": {"notes": ["The k-points, the basis and the real-space grids leave an error of up to about 25% of the largest entry of χ⁽²⁾. That is the program's own bound, whose part from the k-points was 2 to 25 times the true error in our tests."]}, "run_times": {"this_property": ["r²SCAN DFPT Raman tensors and χ⁽²⁾ with their ground state, 2 runs (4 atoms): 1.9 min (144 k-points, 600-point k-mesh for the field's response in a reduced basis) and 3.3 min (320 k-points, 384-point k-mesh for the field's response in a reduced basis) on 16 vCPUs."]}}